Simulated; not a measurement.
{"formula": "YScCu2Si2", "space_group": "P-3m1", "property": "Bader charges", "method": {"name": "r²SCAN, with Bader's analysis of the density", "program": "our DFT code", "known_error": "In our tests on over 100 crystals, our DFT code's and VASP's mean charges of an element differed by 0.01 e in the median, and by about 0.3 e at most, in perchlorates, where our DFT code's match a calculation with all the electrons."}, "notes": ["A Bader charge is not an oxidation state: in a salt it's usually smaller, and in an alloy it also counts how the atoms share the space.", "Our own script averages the atoms' charges, and gives any maximum of the density on a bond between two like atoms of a non-metal or metalloid to those atoms.", "Electrons between the atoms, as in an electride, count as an atom's unless the density has a maximum there."], "structure": {"cell": {"a": 4.076, "c": 7.153}, "sites": [["Y", "1a", 0, 0, 0], ["Sc", "1b", 0, 0, 0.5], ["Cu", "2d", "1/3", "2/3", 0.2816], ["Si", "2d", "1/3", "2/3", 0.7326]], "relaxed_in": "r²SCAN", "starting_structure": "a calculated one from the Alexandria database"}, "values": {"mean_charges_e": {"Y": 1.72, "Sc": 1.6, "Cu": -0.63, "Si": -1.02}, "mean_basin_volumes_Å3": {"Y": 15.5, "Sc": 10.7, "Cu": 16.4, "Si": 21.9}}, "ground_state": {"method": "r²SCAN", "program": "our DFT code", "energy_above_hull_meV_per_atom": 14, "magnetic_order": "none"}, "run_times": {"this_property": ["Our DFT code, r²SCAN single point with Bader charges (6 atoms, 1,029 k-points): 16 s on 4 vCPUs (AMD EPYC)."]}}